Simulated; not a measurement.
{"formula": "NaSO2", "space_group": "P2/c", "property": "effective masses", "method": {"name": "r²SCAN without spin–orbit coupling or phonons, as the bare bands' conductivity masses, averaged over each edge's carriers at 300 K", "program": "The DFT code and BoltzTraP2 26.3.1", "known_error": "We have no test on bands as narrow as its holes', whose masses depend strongly on the functional, and whose real carriers often hop as small polarons, while in our tests the electrons' masses of 12 semiconductors were 8% off HSE06's."}, "notes": ["A carrier's mass is the harmonic mean over directions.", "The distance to the next band is the least at one k-point, among the states within 0.1 eV of the edge.", "Coordinates of k are in the reciprocal axes of the conventional cell.", "The remaining notes are on the crystal's structure and ground state.", "The gap in r²SCAN is typically 20 to 30% too narrow, by our tests."], "structure": {"cell": {"a": 6.414, "b": 6.438, "c": 6.588, "beta": 119.54}, "sites": [["Na", "4g", 0.237, 0.1506, 0.0212], ["S", "4g", 0.3073, 0.3474, 0.5705], ["O", "4g", 0.1801, 0.1895, 0.6428], ["O", "4g", 0.3833, 0.2414, 0.413]], "relaxed_in": "r²SCAN", "starting_structure": "a measured one from the Crystallography Open Database"}, "values": {"electron_mass_mₑ": 1.9, "electron_masses_by_direction_mₑ": {"at 3° from [101]": 0.71, "along [10−1]": 13, "along b": 14}, "electron_density_of_states_mass_mₑ": 5.8, "effective_density_of_conduction_states_at_300_K_per_cm3": 3.5e+20, "conduction_bottom_at": "zone-boundary point k = (0.5, 0.5, 0)", "distance_to_the_next_conduction_band_eV": 0.0, "hole_mass_mₑ": 3.3, "hole_masses_by_direction_mₑ": {"at 3° from [101]": 1.7, "along b": 5.3, "at 5° from [10−1]": 9.1}, "hole_density_of_states_mass_mₑ": 3.6, "effective_density_of_valence_states_at_300_K_per_cm3": 1.7e+20, "valence_top_at": "zone-boundary point k = (0.5, 0.5, 0)", "distance_to_the_next_valence_band_eV": 0.08}, "ground_state": {"method": "r²SCAN", "program": "dft", "energy_above_hull_meV_per_atom": 185, "magnetic_order": "none"}, "run_times": {"this_property": ["r²SCAN single point with band energies, 5 runs (16 atoms, 36 k-points): from 8 s (bands at 75 k-points) to 12 s (bands at 320 k-points) on 16 vCPUs (AMD EPYC), summing to 51 s.", "r²SCAN single point with band energies (16 atoms, 36 k-points, bands at 1 k-point): 8 s on 4 vCPUs (AMD EPYC).", "BoltzTraP2, band interpolation and Boltzmann transport (16 atoms, 4 bands, 581 irreducible k-points): 7 s on 4 vCPUs (AMD EPYC).", "Together these used 15 vCPU-minutes."]}}